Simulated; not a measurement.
{"material": "amorphous SiO₂/largely crystalline HfO₂ with an oxide layer of 75% Nb and 25% Li", "family": "dipole layers between amorphous silica and largely crystalline hafnia", "design": {"dopant": "Li", "codopant": "Nb", "share": 75}, "added_cations_1e14_per_cm2": {"Li": 1.81, "Nb": 5.44}, "method": "Learned potentials made this structure. NEP89 quenched the two films, and PET-MAD relaxed them, and then, with every mass set to 25 u, melted the middle of the stack at 5000 K, held it at 3200 K for 4.5 ps, cooled it to 1400 K in 9 ps and then to 100 K, and relaxed it. r²SCAN at 500 eV (PAW, Γ point, dipole correction) then relaxed it for up to 12 steps, towards 0.12 eV/Å. Atoms tagged 0 stayed where the potentials put them, and those tagged 2 moved as one body. The undoped stacks' and crystalline oxides' values were calculated beforehand in the DFT code, with the same PAW files. A threshold shift is the vacuum step of a blank, which is the same stack with a layer of HfO₂, less this stack's.", "check_against_measurements": "This method missed its check: for six elements, differences between mean shifts were 0.32 V off, where 0.25 was allowed and predicting no change gives 0.44. That supports a large change's direction, and not its size. The other quantities are unchecked. No measured shift was compared for Li. No measured shift was compared for Nb.", "limits": "There is no silicon channel, gate metal or fixed charge, and the layer was put at the interface by hand. The potentials have no explicit long-range electrostatics. PET-MAD's energies favour large dipoles more than r²SCAN's do, so it probably exaggerates differences between layers. The slab's free faces can set its gap. The melt's height is fixed by an assumed volume for each oxide, which the added thickness mostly repeats.", "note": "This is one small glass. Its step scatters from glass to glass by 0.6 to 1.2 V, depending on the layer, so only the mean of many is a prediction. A state's shares are as the DFT code divides it among the atoms, and another division would give other shares.", "zero_of_the_shifts": "The blank only adds HfO₂ to HfO₂, which should shift nothing, yet its vacuum step lies 0.26 ± 0.05 V from that of the stack with no layer, for an unknown cause. So the zero of these shifts is unsure by about that much, and those from the blank were mostly more negative than the measured ones.", "threshold_shift_of_all_cells_V": {"mean": -0.38, "standard_error": 0.066, "cells": 128, "mean_from_the_stack_with_no_layer": -0.116}, "r2SCAN": {"vacuum_step_hafnia_less_silica_eV": -1.013, "slab_gap_eV": 3.434, "highest_filled_state_shares": {"Si": 0.02, "O": 0.93, "Hf": 0.04, "Nb": 0.01, "Li": 0.0}, "lowest_empty_state_shares": {"Si": 0.02, "O": 0.32, "Hf": 0.01, "Nb": 0.65, "Li": 0.0}, "threshold_shift_V": -1.009, "largest_force_left_eV_per_angstrom": 1.289, "dopants": {"Li": {"effective_coordination_number": 3.22, "oxygen_bond_angstrom": 2.021, "share_of_its_oxygens_on_Si": 0.43, "share_of_its_oxygens_on_Hf": 0.71}, "Nb": {"effective_coordination_number": 5.07, "oxygen_bond_angstrom": 1.933, "share_of_its_oxygens_on_Si": 0.4, "share_of_its_oxygens_on_Hf": 0.36}}, "Si_O_Si_bridges": 40, "oxygens_on_one_Si": 16, "O_O_bonds": 0}, "structure_from_the_learned_potentials": {"cell_angstrom": [10.5, 10.5, 29.0], "elements": "Si O Si O Si O Si Si O O O Si O Si O O O Si O O O O Si O Si O O O O Si O O O O O O Si Si Si Si Si O O O O O Si O O O O O O O O O Si O O O Si Si O O O Si O Si O O Si Si O O Hf Hf O O Hf O Hf O O O O Hf Hf O Hf O Hf O O Hf O O O O O Hf O Hf O O O O Hf O O O O Hf O O Hf O O Hf Hf O O Hf O Hf Hf O Hf O O O Hf O O O Hf O O O O O O Hf Hf O O Nb O Nb O Li O Nb O O O O Nb Nb Nb O Li O O O O O O O", "tags": "010100001111110111111101100110010010111010000111100000100001010011010010121221122121122112221112211121211111221211112211122212121221221222121222111111111111111111111111", "positions_angstrom": [[3.743, 9.258, 7.181], [5.269, 4.659, 10.202], [0.996, 9.025, 6.34], [4.608, 2.312, 11.1], [5.669, 6.847, 7.347], [3.729, 0.395, 7.394], [1.188, 6.043, 6.02], [9.689, 3.949, 5.789], [5.048, 6.925, 11.686], [1.473, 7.954, 12.426], [5.49, 9.94, 14.166], [8.586, 0.244, 8.771], [1.202, 7.26, 9.944], [1.462, 3.965, 10.668], [6.398, 7.084, 8.772], [1.82, 5.28, 11.628], [8.552, 4.731, 14.733], [5.519, 5.384, 11.648], [0.217, 4.472, 9.761], [8.328, 9.117, 8.311], [4.843, 4.366, 12.739], [0.985, 2.603, 11.359], [3.985, 4.706, 6.142], [0.867, 2.274, 14.103], [2.21, 1.345, 13.936], [5.349, 4.508, 5.216], [6.988, 3.467, 7.049], [8.731, 0.099, 10.429], [6.796, 9.317, 12.016], [10.188, 5.199, 8.454], [9.614, 4.097, 7.416], [9.382, 9.303, 12.588], [8.946, 6.193, 8.739], [3.477, 3.138, 6.38], [3.437, 2.223, 13.448], [4.702, 2.614, 8.462], [4.748, 2.737, 12.663], [8.295, 9.296, 11.386], [4.355, 3.338, 9.853], [4.295, 1.884, 7.077], [5.739, 6.764, 15.862], [2.595, 9.152, 6.032], [4.532, 5.652, 7.392], [8.241, 4.316, 5.083], [0.747, 9.041, 7.95], [2.788, 3.731, 9.772], [1.006, 6.687, 11.474], [8.29, 7.933, 10.532], [9.984, 6.27, 11.821], [8.18, 1.117, 6.045], [0.695, 7.567, 5.673], [9.844, 1.242, 8.055], [0.072, 10.287, 5.851], [0.232, 5.026, 5.202], [1.734, 9.697, 10.439], [2.716, 5.594, 5.616], [6.854, 4.629, 5.898], [5.634, 1.477, 6.265], [7.288, 1.22, 8.456], [5.512, 7.139, 14.233], [9.772, 1.103, 6.403], [1.248, 0.121, 16.197], [5.046, 8.304, 6.844], [3.22, 8.6, 8.574], [7.12, 5.459, 12.073], [8.008, 7.554, 8.985], [6.85, 6.189, 6.408], [1.716, 8.622, 9.204], [0.929, 5.877, 7.631], [10.278, 2.436, 5.605], [2.12, 9.405, 11.99], [7.044, 1.832, 6.96], [9.294, 3.218, 18.364], [2.979, 3.15, 21.904], [5.454, 1.414, 18.396], [1.73, 6.642, 23.49], [5.834, 4.896, 23.914], [9.402, 4.938, 20.221], [2.841, 10.149, 19.759], [0.584, 4.892, 23.917], [1.731, 3.144, 23.49], [9.354, 6.952, 14.16], [8.229, 3.143, 21.904], [4.136, 1.419, 20.226], [1.462, 9.707, 17.502], [9.642, 8.392, 22.386], [6.981, 3.144, 23.491], [1.594, 1.264, 19.758], [2.797, 3.12, 19.752], [0.586, 8.392, 23.911], [4.393, 8.396, 22.386], [5.508, 10.146, 22.101], [4.078, 4.818, 20.242], [5.281, 4.964, 18.521], [6.309, 1.534, 16.12], [0.586, 1.394, 23.913], [8.228, 6.647, 21.904], [8.54, 1.235, 13.76], [9.984, 7.939, 16.308], [5.354, 8.458, 18.504], [3.027, 4.898, 23.862], [7.867, 6.667, 19.818], [0.256, 6.64, 22.101], [4.07, 3.089, 18.221], [4.088, 8.442, 20.241], [2.56, 0.635, 15.348], [7.955, 10.148, 19.763], [9.377, 8.281, 20.132], [0.259, 3.144, 22.1], [2.977, 10.143, 21.903], [9.295, 1.434, 20.287], [9.643, 4.892, 22.387], [1.564, 8.537, 19.801], [6.846, 8.445, 20.073], [10.472, 1.552, 18.599], [0.437, 9.879, 14.973], [8.278, 1.398, 23.862], [1.73, 10.142, 23.488], [0.05, 8.365, 18.406], [1.097, 6.55, 18.364], [4.112, 10.262, 18.247], [9.644, 1.395, 22.386], [5.835, 1.394, 23.916], [6.979, 6.645, 23.489], [7.857, 3.197, 19.79], [3.028, 8.394, 23.861], [2.635, 6.692, 19.811], [3.027, 1.396, 23.856], [6.805, 1.435, 19.92], [8.275, 4.895, 23.859], [4.393, 4.896, 22.387], [6.794, 4.899, 20.084], [8.278, 8.395, 23.862], [8.227, 10.146, 21.905], [10.1, 1.864, 12.647], [5.507, 3.145, 22.102], [2.978, 6.645, 21.904], [5.836, 8.397, 23.913], [6.553, 3.273, 18.14], [0.254, 10.143, 22.1], [5.163, 8.078, 16.553], [4.395, 1.394, 22.385], [6.981, 10.145, 23.491], [5.507, 6.646, 22.099], [5.331, 5.266, 16.355], [8.757, 5.29, 12.942], [3.7, 9.247, 12.282], [6.8, 0.765, 14.555], [1.632, 0.255, 12.797], [0.306, 3.121, 15.851], [9.249, 3.601, 12.387], [0.166, 4.851, 18.682], [6.438, 6.672, 18.41], [3.935, 6.614, 18.4], [9.112, 6.422, 18.144], [7.38, 6.739, 15.998], [9.141, 6.174, 16.093], [5.308, 8.471, 12.912], [9.458, 8.863, 14.526], [0.36, 1.394, 16.613], [6.371, 3.591, 16.184], [6.032, 2.073, 13.356], [1.258, 3.283, 18.316], [1.561, 4.883, 20.086], [6.611, 10.13, 18.214], [10.441, 4.872, 16.606], [9.485, 10.19, 18.386], [7.926, 9.572, 15.108]]}, "structure_after_r2SCAN": {"cell_angstrom": [10.5, 10.5, 29.0], "elements": "Si O Si O Si O Si Si O O O Si O Si O O O Si O O O O Si O Si O O O O Si O O O O O O Si Si Si Si Si O O O O O Si O O O O O O O O O Si O O O Si Si O O O Si O Si O O Si Si O O Hf Hf O O Hf O Hf O O O O Hf Hf O Hf O Hf O O Hf O O O O O Hf O Hf O O O O Hf O O O O Hf O O Hf O O Hf Hf O O Hf O Hf Hf O Hf O O O Hf O O O Hf O O O O O O Hf Hf O O Nb O Nb O Li O Nb O O O O Nb Nb Nb O Li O O O O O O O", "tags": "010100001111110111111101100110010010111010000111100000100001010011010010121221122121122112221112211121211111221211112211122212121221221222121222111111111111111111111111", "positions_angstrom": [[3.743, 9.258, 7.181], [5.284, 4.685, 10.158], [0.996, 9.025, 6.34], [4.434, 2.391, 11.054], [5.669, 6.847, 7.347], [3.729, 0.395, 7.394], [1.188, 6.043, 6.02], [9.689, 3.949, 5.789], [5.229, 6.958, 11.685], [1.613, 8.038, 12.421], [5.536, 10.025, 14.106], [8.584, 0.226, 8.755], [1.195, 7.34, 9.962], [1.522, 4.072, 10.615], [6.398, 7.084, 8.772], [1.896, 5.367, 11.579], [8.239, 4.972, 14.742], [5.623, 5.404, 11.597], [0.205, 4.512, 9.783], [8.313, 9.107, 8.265], [4.959, 4.363, 12.687], [1.128, 2.683, 11.306], [3.985, 4.706, 6.142], [1.16, 2.404, 14.171], [2.415, 1.372, 14.055], [5.349, 4.508, 5.216], [6.988, 3.467, 7.049], [8.762, 0.065, 10.378], [6.941, 9.353, 12.09], [10.188, 5.199, 8.454], [9.614, 4.097, 7.416], [9.527, 9.228, 12.507], [8.946, 6.193, 8.739], [3.477, 3.138, 6.38], [3.714, 2.132, 13.551], [4.702, 2.614, 8.462], [4.82, 2.742, 12.556], [8.387, 9.285, 11.367], [4.318, 3.415, 9.804], [4.295, 1.884, 7.077], [5.528, 6.925, 15.892], [2.595, 9.152, 6.032], [4.532, 5.652, 7.392], [8.241, 4.316, 5.083], [0.747, 9.041, 7.95], [2.785, 3.884, 9.622], [1.073, 6.78, 11.502], [8.303, 7.923, 10.514], [10.075, 6.365, 11.907], [8.18, 1.117, 6.045], [0.695, 7.567, 5.673], [9.844, 1.242, 8.055], [0.072, 10.287, 5.851], [0.232, 5.026, 5.202], [1.748, 9.794, 10.432], [2.716, 5.594, 5.616], [6.854, 4.629, 5.898], [5.634, 1.477, 6.265], [7.288, 1.22, 8.456], [5.328, 7.234, 14.262], [9.772, 1.103, 6.403], [1.196, 0.253, 16.274], [5.046, 8.304, 6.844], [3.22, 8.6, 8.574], [7.25, 5.379, 11.912], [8.009, 7.556, 8.975], [6.85, 6.189, 6.408], [1.722, 8.685, 9.221], [0.929, 5.877, 7.631], [10.278, 2.436, 5.605], [2.221, 9.499, 11.967], [7.044, 1.832, 6.96], [8.963, 3.372, 18.355], [2.588, 3.31, 21.908], [5.048, 1.566, 18.625], [1.339, 6.802, 23.495], [5.442, 5.057, 23.919], [9.024, 5.099, 20.218], [2.422, 10.267, 19.766], [0.192, 5.053, 23.921], [1.339, 3.304, 23.495], [9.311, 7.048, 14.182], [7.837, 3.304, 21.909], [3.737, 1.585, 20.265], [1.244, 9.85, 17.612], [9.251, 8.552, 22.391], [6.589, 3.305, 23.495], [1.223, 1.434, 19.732], [2.409, 3.298, 19.767], [0.194, 8.553, 23.915], [4.001, 8.556, 22.39], [5.116, 10.306, 22.105], [3.701, 5.001, 20.235], [4.954, 5.107, 18.502], [6.714, 1.868, 15.625], [0.194, 1.555, 23.918], [7.836, 6.808, 21.908], [8.767, 1.165, 13.474], [9.829, 8.084, 16.324], [5.014, 8.638, 18.504], [2.635, 5.058, 23.867], [7.512, 6.84, 19.818], [-0.135, 6.801, 22.105], [3.715, 3.25, 18.269], [3.71, 8.57, 20.224], [2.597, 0.699, 15.515], [7.622, 10.31, 19.759], [8.993, 8.454, 20.125], [-0.133, 3.305, 22.104], [2.585, 10.304, 21.907], [8.94, 1.59, 20.256], [9.252, 5.053, 22.392], [1.176, 8.658, 19.876], [6.477, 8.627, 20.053], [10.133, 1.706, 18.56], [0.492, 9.971, 15.022], [7.886, 1.558, 23.866], [1.338, 10.303, 23.492], [-0.267, 8.522, 18.432], [0.792, 6.705, 18.378], [3.762, 10.407, 18.313], [9.252, 1.555, 22.391], [5.443, 1.555, 23.92], [6.587, 6.805, 23.494], [7.518, 3.326, 19.787], [2.636, 8.555, 23.865], [2.322, 6.824, 19.811], [2.636, 1.556, 23.86], [6.435, 1.583, 20.068], [7.883, 5.056, 23.863], [4.001, 5.056, 22.392], [6.439, 5.029, 20.023], [7.887, 8.555, 23.867], [7.836, 10.306, 21.909], [10.404, 2.038, 12.728], [5.115, 3.305, 22.106], [2.586, 6.805, 21.908], [5.444, 8.558, 23.918], [6.206, 3.301, 18.134], [-0.137, 10.304, 22.105], [4.877, 8.222, 16.553], [4.004, 1.555, 22.389], [6.59, 10.305, 23.496], [5.115, 6.807, 22.104], [5.158, 5.41, 16.377], [8.769, 5.418, 12.984], [3.825, 9.358, 12.098], [6.987, 0.856, 14.224], [1.806, 0.319, 12.876], [0.64, 3.375, 16.173], [9.557, 3.785, 12.707], [-0.189, 5.038, 18.709], [6.105, 6.84, 18.412], [3.6, 6.734, 18.37], [8.803, 6.591, 18.155], [7.165, 6.997, 16.036], [8.895, 6.36, 16.093], [5.347, 8.566, 12.918], [9.523, 8.989, 14.46], [0.264, 1.526, 16.613], [6.352, 3.724, 16.175], [6.167, 2.02, 12.929], [0.928, 3.476, 18.28], [1.177, 5.032, 20.119], [6.259, 10.374, 18.233], [10.146, 5.028, 16.625], [9.169, 10.35, 18.359], [7.966, 9.67, 14.989]]}, "run_times": ["melt and quench of 2 cells with the learned potential PET-MAD, 64 runs (168 atoms): 2,368 to 6,025 s each on 4 vCPUs (AMD EPYC, Intel Xeon).", "r²SCAN relaxation, 128 runs (168 atoms): 86 to 1,017 s each on 16 vCPUs (AMD EPYC, Intel Xeon).", "HSE06 single point, 4 runs (168 atoms): 381 to 480 s each on 16 vCPUs (AMD EPYC)."]}